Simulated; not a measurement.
{"formula": "GaPoBr", "space_group": "P2_1/c", "property": "point defect", "of": {"defect": "O on Br's site"}, "method": {"name": "r²SCAN+rVV10 supercell at one k-point, searched from several starting structures in PBEsol, corrected for its size, and set against HSE06's band edges", "program": "VASP 6.6.1, with our DFT code for the band edges and the permittivity, and pydefect 0.10.1 for the correction", "known_error": "Twenty-four acceptors' levels were 0.26 eV from measured ones on average, and mostly too deep; formation energies were 0.5 eV off for Schottky and Frenkel pairs, nearly all in halides, and a like calculation of neutral oxygen vacancies was 0.8 eV off."}, "notes": ["Charges from +1 to −1 were calculated, in a supercell of 48 atoms whose images lie 11.0 Å apart. There, at one mean-value k-point, away from Γ, VASP relaxed eight defect structures with PBEsol, and then, with r²SCAN+rVV10, the best at each charge that the defect held. A relaxation stops, often at its first step in the second functional, once it is predicted to gain under 4 meV more in the first or 8 meV in the second, and that gain is counted. One that runs out of steps may have up to 50 meV left. The size correction (after Kumagai and Oba) uses a static permittivity of 6.0 to 12.3 by axis.", "Only the nearest neighbours are listed, so longer bonds may be left out.", "The remaining notes are on the crystal's structure and ground state.", "Nearly all the compounds of Po from which the hull is built are copies of like elements' compounds, so a missing competing phase is likelier than usual.", "Without spin–orbit coupling, the gap in r²SCAN+rVV10 of a compound of Pb, Bi or Po can be far wider than the real one, as it is in PbTe and Bi₂Te₃.", "With spin–orbit coupling a gap in r²SCAN+rVV10 is usually too narrow, so it needn't be nearer the real one than the gap without."], "caution": "Some of these results are doubtful; see the notes after them.", "structure": {"cell": {"a": 7.424, "b": 7.317, "c": 8.154, "beta": 117.71}, "sites": [["Ga", "4e", 0.0341, 0.1999, 0.3983], ["Po", "4e", 0.2063, 0.6379, 0.9322], ["Br", "4e", 0.3195, 0.1153, 0.0833]], "relaxed_in": "r²SCAN+rVV10", "starting_structure": "a guess, made by putting other elements into another crystal's structure, with its cell estimated from like compounds, by learned potentials and a fit to DFT's volumes"}, "values": {"stable_charges": null, "transition_levels": null, "formation_energy_with_fermi_level_at_valence_band_top_eV": null, "formation_energy_with_fermi_level_in_mid_gap_eV": null}, "ground_state": {"method": "r²SCAN+rVV10", "program": "our DFT code", "energy_above_hull_meV_per_atom": 20, "magnetic_order": "none"}, "notes_on_the_results": {"notes": ["The band edges are HSE06's, by our DFT code, 2.2 eV apart. Aligned by the mean electrostatic potential, HSE06's valence-band top lies 0.22 eV below r²SCAN+rVV10's, and its conduction-band bottom 0.18 eV above r²SCAN+rVV10's, whose gap is 1.79 eV with the supercell's settings. These values leave out spin–orbit coupling, which narrows the ground state's gap by 0.56 eV. Unless it is said below, a deep level stays put while those edges move, so its depth changes by that edge's shift.", "The defect's levels aren't settled, since at a charge of +1 the whole cell rearranged. Started from the same rearrangement, the perfect supercell gains nothing that matters in PBEsol, so the rearrangement is the defect's own, and reaches too far for this cell.", "The study goes on without counting those runs of the defect, so none of the numbers below is settled. That leaves no calculated state at a charge of +1, though one there may be stable. It may lie far lower, so any formation energy below may be far too high, and any charge beyond those that were calculated is a guess. As the Fermi level rises through the gap, the defect's charge goes from 0 to −1. (0/−1) lies 0.92 eV above the valence-band top and 1.28 eV below the conduction-band bottom: its hole traps itself on and around one Ga (one with 1 Br and 3 Po neighbours). That comes from the closed shell's own orbital, counted from the band edge, which avoids the self-interaction that spreads such a carrier. This level moves with that edge, so HSE06's shift is no part of its depth. In our tests a carrier that spreads this far over its neighbours came out 0.2 to 0.3 eV too deep in a cell of the usual size. A missing state could only deepen the acceptor level.", "At a charge of −1, it has 1 Ga at 1.79 Å, where Br had 1 Ga at 2.37 Å, and lies 0.8 Å off the site, and one Po atom has moved 0.8 Å towards the defect's site. At a charge of 0 the defect has the trapped hole. 27% of its orbital is on one Ga, with 13% on one O, 28% in all on three Po and 10% on one Br, up to 5.4 Å away. The Ga's bond to Br, of 2.44 Å, shortens by 0.07 Å, and its 3 bonds to Po, of 2.85 to 2.92 Å, change by between −0.14 and +0.40 Å. The Ga moves 0.35 Å relative to those neighbours.", "Formation energy, not settled: 2.80 eV with the Fermi level in mid-gap (2.98 eV at the valence-band top and 1.70 eV at the conduction-band bottom), under the conditions of growth that favour the defect most, with chemical potentials, counted from the elements at 0 K, of −3.19 eV for O and −1.10 eV for Br, in equilibrium with elemental Po, solid Ga₃Po₃Br (structure by analogy) and solid Ga₂O₃ from the Materials Project.", "At a charge of 0 the defect can capture an electron from the conduction-band bottom, which frees 1.28 eV. Its luminescence isn't settled, since its levels aren't, so these numbers are only for information. The atoms then move, by 5.2 amu^½ Å in mass-weighted distance, and give 0.58 eV to phonons, so the emission peaks at 0.70 eV. Of that relaxation, 0.14 eV is the correction for the cell's size, mostly for the ions' polarisation beyond it. The motion and its forces are only those within the cell. By the forces that set off that motion, the phonons' mean energy is 25 meV, and so the Huang–Rhys factor is 24. That makes the band 0.28 eV wide at half its height in the cold, and 0.42 eV at 300 K. The two states' parabolas cross 0.21 eV up, which is the classical barrier to capture without light. Any error in HSE06's gap passes into these energies.", "At a charge of +1 at least one starting structure didn't settle, or rearranged the whole cell, and is left out.", "These further numbers aren't settled. A state at a charge of +1 isn't counted, since the whole cell rearranged. If it is counted, then by r²SCAN+rVV10's own states, at +1, 0 and −1, without the trapped one, (+1/−1) lies 1.09 eV above the valence-band top.", "The remaining notes are on the crystal's structure and ground state.", "The crystal lies 20 meV per atom above another structure of this formula, one built by analogy with a form of GaTeCl, in space group Pnnm."]}, "run_times": {"this_property": ["Our DFT code, r²SCAN single point (12 atoms, 30 k-points): 18 s on 4 vCPUs (Intel Xeon).", "Our DFT code, r²SCAN single point (12 atoms, 5×5×5 k-mesh): 14 s on 16 vCPUs (Intel Xeon).", "Our DFT code, r²SCAN single point with band energies (12 atoms, 30 k-points, bands at 85 k-points): 25 s on 16 vCPUs (Intel Xeon).", "Our DFT code, r²SCAN single point with band energies, 3 runs (12 atoms): from 23 s (30 k-points, bands at 10 k-points) to 44 s (48 k-points, bands at 4 k-points) on 4 vCPUs (Intel Xeon), summing to 1.7 min.", "Our DFT code, HSE06 single point with band energies (12 atoms, 30 k-points, bands at 2 k-points): 3.3 min on 16 vCPUs (Intel Xeon).", "Our DFT code, r²SCAN DFPT Γ-point phonons, permittivity and Born charges with their ground state (12 atoms, 36 k-points, 360-point k-mesh for the field's response in a reduced basis): 26 min on 16 vCPUs (Intel Xeon).", "pydefect, finite-size charge corrections, 12 runs: 1 to 3 s each on 4 vCPUs, summing to 26 s.", "Its runs, timed or not, include those on the perfect crystal, and any on an element, but not those behind its hull of competing phases."]}}